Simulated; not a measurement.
{"formula": "YAu3", "space_group": "Pm-3n", "property": "Bader charges", "method": {"name": "r²SCAN, with Bader's analysis of the density", "program": "our DFT code", "known_error": "In our tests on over 100 crystals, our DFT code's and VASP's mean charges of an element differed by 0.01 e in the median, and by about 0.3 e at most, in perchlorates, where our DFT code's match a calculation with all the electrons."}, "notes": ["A Bader charge is not an oxidation state: in a salt it's usually smaller, and in an alloy it also counts how the atoms share the space.", "Our own script averages the atoms' charges, and gives any maximum of the density on a bond between two like atoms of a non-metal or metalloid to those atoms.", "Electrons between the atoms, as in an electride, count as an atom's unless the density has a maximum there.", "The values leave out spin–orbit coupling."], "structure": {"cell": {"a": 5.427}, "sites": [["Y", "2a", 0, 0, 0], ["Au", "6c", 0.25, 0, 0.5]], "relaxed_in": "r²SCAN", "starting_structure": "a calculated one from the Alexandria database"}, "values": {"mean_charges_e": {"Y": 1.84, "Au": -0.61}, "mean_basin_volumes_Å3": {"Y": 13.8, "Au": 22.1}}, "ground_state": {"method": "r²SCAN", "program": "our DFT code", "energy_above_hull_meV_per_atom": 23, "magnetic_order": "none"}, "notes_on_the_results": {"notes": ["The remaining notes are on the crystal's structure and ground state.", "The crystal lies 23 meV per atom above another structure of this formula, one from the Materials Project in space group Pmmn."]}, "run_times": {"this_property": ["Our DFT code, r²SCAN single point with Bader charges (8 atoms, 9×9×9 k-mesh): 17 s on 4 vCPUs (Intel Xeon)."]}}